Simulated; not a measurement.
{"formula": "RhPtGa3", "space_group": "Immm", "property": "optical response and colour of a metal", "method": {"name": "r²SCAN", "program": "dft", "known_error": "In our tests on 21 metals, its reflectance near 633 nm missed the measured one by 4 percentage points in the median, but by 19 to 28 in copper, TiN and AuAl₂, and in an earlier test by 38 in VN."}, "notes": ["The spectrum is that of independent particles, without local fields or spin–orbit coupling. The free electrons' damping isn't calculated, but taken as 0.1 eV. The transitions between bands are smeared by 0.1 eV, and their lifetimes, which would smooth peaks and dips, are left out.", "A reflectance is a flat surface's at normal incidence, and the colour is that of its mirror reflection in daylight. They and ε are means over polarisations. The film is free-standing and has that mean ε, and the sunlight is AM1.5G. The sphere is far smaller than the wavelength, and a value for a range is a mean over photon energy.", "The lowest plasmon is taken as the first energy at which ε₁ rises through zero with an ε₂ under 2, or under 5 if that zero is sharp. The strongest peak of energy loss can lie far higher. Over 8 eV ε₁ often grazes zero, so the plasmon can be many eV wide, and another zero could have counted. Its energy hasn't been tested against measurement."], "structure": {"cell": {"a": 3.79, "b": 7.129, "c": 11.598}, "sites": [["Rh", "4i", 0, 0, 0.2273], ["Pt", "4g", 0, 0.1934, 0], ["Ga", "4j", 0.5, 0, 0.3812], ["Ga", "8l", 0, 0.2899, 0.3538]], "relaxed_in": "r²SCAN", "starting_structure": "a calculated one from the Alexandria database"}, "values": {"unscreened_plasma_energy_of_free_electrons_eV": 5.31, "least_unscreened_plasma_energy_over_polarisations_eV": 3.97, "polarisation_of_plasmon_and_onset": "along a", "lowest_plasmon_eV": 16.39, "interband_onset_eV": null, "reflectance_percent": {"450 nm": 51, "550 nm": 56, "633 nm": 58, "650 nm": 59}, "permittivity_at_633_nm": {"ε1": -4.5, "ε2": 18}, "interband_ε2": {"0.5 eV": 70, "0.75 eV": 61, "1 eV": 38, "1.25 eV": 27, "1.5 eV": 22, "2 eV": 18, "3 eV": 13, "5 eV": 8.7}, "plasmonic_quality_−ε1/ε2_at_633_nm": 0.24, "colour_CIELAB": {"L*": 80, "a*": 1, "b*": 4, "C*": 5}, "sunlight_absorbed_by_an_opaque_piece_percent": 36, "daylight_through_a_10_nm_film_percent": 26, "width_of_hyperbolic_range_eV": 0.0, "absorption_of_a_small_sphere_in_water_um2_per_um3": {"400 to 700 nm": 16, "700 to 1350 nm": 4.7}, "mean_interband_ε2_from_800_to_2500_nm": 43}, "ground_state": {"method": "r²SCAN", "program": "dft", "energy_above_hull_meV_per_atom": 88, "magnetic_order": "none"}, "notes_on_the_results": {"notes": ["The free electrons' plasma energy is 5.31 eV (6.6 along a, 5.0 along b and 4.0 along c). The plasmon is given for light polarised along a, where the crystal conducts best. That polarisation's ε₁ first rises through zero at 4.12 eV, but with an ε₂ of 8.3 that is too damped to count as a plasmon. The lowest zero that is sharp, or has little loss, is the plasmon at 16.39 eV.", "For light polarised along a, the ε₂ of the transitions between bands is already over 1 at 0.3 eV, the lowest energy that is looked at, so no onset is given. A clear window, in which it stays under 1 just above the plasmon, is looked for only where the plasmon lies under 5 eV.", "At 633 nm, by axis, ε is −12 + 19i along a, −3.5 + 16i along b and 2.1 + 21i along c. Depending on the polarisation, it reflects 68% along a, 55% along b and 53% along c, a contrast of 15 points.", "The absorption of a small sphere of it in water has no strong, clear peak between 0.5 and 5 eV, but rises to 58 μm² per μm³ by 5 eV. The sphere's plasmon needs ε₁ near −3.5 and a small ε₂.", "From 1.43 eV to 2.86 eV, ε₁ is negative for one polarisation and positive for another, and that is the widest of several such stretches. But to count as hyperbolic it has to be larger in size than ε₂ in both, and no such range is 0.05 eV wide. Within that stretch it comes nearest at 1.84 eV, where ε is −13 + 20i along a, −7.2 + 16i along b and 2.7 + 21i along c."]}, "run_times": {"this_property": ["r²SCAN single point with independent-particle optics (10 atoms, 400 k-points, 100-point k-mesh for the optics, 145 bands, k·p interpolation between the k-points): 96 s on 4 vCPUs (AMD EPYC)."]}}